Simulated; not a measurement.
{"formula": "DyVO4", "space_group": "I4_1/amd", "property": "Seebeck coefficient against doping and temperature", "of": {"carriers": "electrons"}, "method": {"name": "Boltzmann equation at a constant relaxation time, on HSE06's bands without spin–orbit coupling, as our own script fitted them to its levels and r²SCAN's", "program": "Our DFT code and BoltzTraP2 26.3.1", "known_error": "In our only tests with gaps over 1 eV in r²SCAN, on three oxides and TiCoSb, whose gaps reach 2.2 eV, it fell short of all 14 measured coefficients, typically by a third. Those tests were with spin–orbit coupling."}, "notes": ["BoltzTraP2 interpolated the bands from 112 k-points that symmetry leaves distinct, and misses further points near the edges by about 2 meV.", "Each mass is that of one parabolic band with as many electrons and the same conductivity or Seebeck coefficient.", "The values without an axis are for grains of all orientations side by side.", "While one sign of carrier conducts, the coefficient depends on how the relaxation time changes with energy, and not on its length. The second set of values has scattering in proportion to the density of states, which in doped crystals missed measurements by more, nearly always falling short, and sometimes had the wrong sign.", "The highest power factor is sought among the dopings of 10¹⁷ to 10²¹ per cm³ that give the coefficient the carriers' own sign, and leave the Fermi level within 0.5 eV of the gap.", "Doping only moves the Fermi level in the static crystal's bands, which is crude at 10²¹ per cm³. Phonon drag and polarons are left out, and whether the crystal can be so doped or so heated isn't calculated.", "The remaining notes are on the crystal's structure and ground state.", "Dy is calculated as trivalent, with its 4f electrons held in the core, so their moment and levels are left out. Its PAW file is pslibrary's, regenerated with an added f projector that was set by agreement with VASP.", "The gap in r²SCAN is usually too narrow, but the 4f levels that are left out, above all Pr's and Tb's, can really lie inside a wide gap, and make the real one narrower still."], "caution": "Some of these results are doubtful; see the notes after them.", "structure": {"origin_choice": 2, "cell": {"a": 7.122, "c": 6.269}, "sites": [["Dy", "4a", 0, 0.75, 0.125], ["V", "4b", 0, 0.25, 0.375], ["O", "16h", 0, 0.066, 0.2008]], "relaxed_in": "r²SCAN", "starting_structure": "a measured one from the Crystallography Open Database"}, "values": {"net_doping_per_cm3": [1e+18, 1e+19, 1e+20, 1e+21], "seebeck_coefficient_microvolt_per_K": {"300 K": [-507, -311, -134, -35], "600 K": [-598, -400, -210, -69], "900 K": [-652, -454, -260, -98]}, "seebeck_coefficient_with_scattering_by_density_of_states_microvolt_per_K": {"300 K": [-456, -262, -96, -15], "600 K": [-546, -349, -162, -33], "900 K": [-597, -399, -207, -51]}, "seebeck_coefficient_by_axis_microvolt_per_K": {"a": {"300 K": [-507, -311, -134, -36], "600 K": [-598, -401, -211, -70], "900 K": [-653, -455, -262, -100]}, "c": {"300 K": [-507, -311, -133, -34], "600 K": [-597, -399, -209, -67], "900 K": [-650, -452, -259, -96]}}, "conductivity_over_relaxation_time_1e18_per_ohm_m_s": {"300 K": [0.025, 0.25, 2.4, 20], "600 K": [0.024, 0.24, 2.3, 20], "900 K": [0.022, 0.22, 2.2, 19]}, "conductivity_over_relaxation_time_by_axis_1e18_per_ohm_m_s": {"a": {"300 K": [0.022, 0.22, 2.1, 18], "600 K": [0.021, 0.21, 2.1, 18], "900 K": [0.02, 0.2, 1.9, 17]}, "c": {"300 K": [0.031, 0.31, 3.0, 25], "600 K": [0.029, 0.29, 2.8, 24], "900 K": [0.027, 0.27, 2.7, 23]}}, "fermi_level_above_the_conduction_band_bottom_eV": {"300 K": [-0.09, -0.02, 0.06, 0.29], "600 K": [-0.23, -0.11, 0.03, 0.28], "900 K": [-0.4, -0.22, -0.02, 0.27]}, "conductivity_mass_in_electron_masses": {"300 K": [1.1, 1.1, 1.2, 1.4], "600 K": [1.2, 1.2, 1.2, 1.4], "900 K": [1.3, 1.3, 1.3, 1.5]}, "seebeck_mass_in_electron_masses": {"300 K": [1.1, 1.1, 1.1, 1.2], "600 K": [1.1, 1.1, 1.1, 1.2], "900 K": [1.1, 1.1, 1.1, 1.2]}, "highest_power_factor_over_relaxation_time_1e10_W_per_m_K2_s": {"300 K": 4.3, "600 K": 12, "900 K": 20}, "doping_at_that_power_factor_per_cm3": {"300 K": 1e+20, "600 K": 3e+20, "900 K": 5e+20}, "seebeck_coefficient_at_that_power_factor_microvolt_per_K": {"300 K": -136, "600 K": -138, "900 K": -145}, "gap_of_these_bands_eV": 4.49}, "ground_state": {"method": "r²SCAN", "program": "our DFT code", "energy_above_hull_meV_per_atom": 0, "magnetic_order_without_4f_moments": "none"}, "notes_on_the_results": {"notes": ["The bands are r²SCAN's, corrected by a fit to HSE06's own levels at 57 k-points. Near the edges the fit misses a point that is left out of it by about 1 meV, on average.", "The bands have a gap of 4.49 eV, against a gap of 3.34 eV in r²SCAN. The 4f electrons of Dy are held in the core. That leaves out their moments, which would scatter the carriers, and their levels, which may lie in the gap and trap them.", "Within 0.3 eV of their bottom, the conduction bands have minima at Γ (one valley).", "These bands leave out spin–orbit coupling, which our DFT code can't give with the PAW files that we made to hold 4f in the core. It would change the coefficient wherever it splits or moves a band's edge. In VASP's r²SCAN, the bands have a gap of 3.33 eV with it, and a gap of 3.34 eV without.", "The remaining notes are on the crystal's structure and ground state.", "Learned potentials relaxed some other structures of this formula and put them higher, and DFT didn't calculate them, so one may still be lower."]}, "run_times": {"this_property": ["Our DFT code, r²SCAN single point with band energies, 3 runs (12 atoms, 4×4×4 k-mesh): from 10 s (bands at 9 k-points) to 23 s (bands at 104 k-points) on 4 vCPUs (AMD EPYC), summing to 46 s.", "Gaussian-process model of a hybrid's correction to the bands, 3 runs: 1 s each on 4 vCPUs (Intel Xeon), summing to 3 s.", "Our DFT code, HSE06 single point with band energies, 2 runs (12 atoms, 32 k-points, light settings): 2.0 min (bands at 20 k-points) and 2.2 min (bands at 28 k-points) on 16 vCPUs (AMD EPYC).", "BoltzTraP2, band interpolation and Boltzmann transport (12 atoms, 12 bands, 112 irreducible k-points): 6 s on 4 vCPUs (Intel Xeon).", "BoltzTraP2, band interpolation and search for valleys (12 atoms, 12 bands, 112 irreducible k-points): 2 s on 4 vCPUs (Intel Xeon).", "Together these used 72 vCPU-minutes."]}}